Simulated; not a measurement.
{"formula": "SrAl2", "space_group": "Fd-3m", "property": "phonon-limited electrical resistivity", "method": {"name": "Harmonic phonons and their coupling to the electrons by linear response in r²SCAN, without spin–orbit coupling, and then the Boltzmann equation, whose result our own script scales to the converged plasma energy", "program": "dft", "known_error": "In our tests it gave 0.35 to 1.6 times the measured resistivities of 37 compounds, and typically 0.85 times."}, "notes": ["The mesh of phonons stands for a supercell 14 Å wide. The electrons' smearing of 0.4 eV, with which the phonons were calculated, can hide a weak charge-density wave. For the sums over the Fermi surface, the phonons and their coupling were interpolated onto a much denser mesh.", "The wire is a square one along an edge of the cubic cell, whose walls scatter every electron diffusely. Wires in other directions may differ: in our two tests on cubic metals, they gave up to 7% more in NiAl, and about twice as much in ReO₃.", "In our tests on 20 superconductors, λ in r²SCAN was typically 1.5 times the value inferred from experiment.", "The remaining notes are on the crystal's structure and ground state.", "A real form can lie above another if it is made at high pressure or temperature. DFT can also misrank two forms, as r²SCAN puts rutile above anatase, and hcp Co above bcc."], "caution": "Some of these results are doubtful; see the notes after them.", "values": {"resistivity_300K_microohm_cm": 17, "resistivity_rise_300K_percent_per_K": 0.37, "resistivity_77K_microohm_cm": 2.2, "resistivity_of_8nm_wire_along_best_of_three_axes_300K_microohm_cm": 37, "current_weighted_mean_free_path_300K_nm": 8.0, "drude_lifetime_300K_fs": 9.8, "electronic_thermal_conductivity_by_wiedemann_franz_300K_W_per_m_K": 42, "plasma_energy_eV": 5.3, "root_mean_square_fermi_speed_1e6_m_per_s": 0.76, "states_of_both_spins_at_fermi_level_per_eV_per_atom": 0.45, "electron_phonon_coupling_lambda": 0.44, "transport_electron_phonon_coupling": 0.44, "phonon_energy_below_which_half_of_the_transport_coupling_lies_meV": 24, "phonon_energy_below_which_half_of_the_resistivity_at_77K_lies_meV": 18}, "structure": {"origin_choice": 2, "cell": {"a": 8.262}, "sites": [["Sr", "8a", 0.125, 0.125, 0.125], ["Al", "16d", 0.5, 0.5, 0.5]], "relaxed_in": "r²SCAN", "starting_structure": "a calculated one from the Materials Project"}, "ground_state": {"method": "r²SCAN", "program": "dft", "energy_above_hull_meV_per_atom": 16, "magnetic_order": "none"}, "notes_on_the_results": {"notes": ["In μΩ cm, the resistivity is 1207 times the transport coupling, λ_tr, over the square of the plasma energy in eV, times 0.94 for how fully 300 K excites the phonons, and times 1.00 for the rest: the current favours the states that scatter least, and the bands change within kT of the Fermi level. The rise with temperature and the value at 77 K are by Ziman's formula, which at 77 K lay 10 to 80% above the full Boltzmann equation in our tests.", "The mean free path isn't scaled to the converged plasma energy, and its convergence with the mesh for the Fermi surface wasn't checked. With an eighth of the points on the mesh for the Fermi surface, the resistivity comes out within 1%, and the wire's differs by under 1%. The full mesh's density of states is within 3% of the converged one. The phonons' own mesh wasn't refined. At q = (0.5, 0.5, 0.5) in the reciprocal axes of the cell that is given, where a distortion would double the primitive cell, the phonons are merely interpolated, so an instability there could be missed.", "The remaining notes are on the crystal's structure and ground state.", "The crystal lies 16 meV per atom above another structure of this formula, one from the Materials Project in space group Imma."]}, "run_times": {"this_property": ["r²SCAN single point, 2 runs (6 atoms): 6 s (4×4×4 k-mesh) and 6 s (9×9×9 k-mesh) on 4 vCPUs (Intel Xeon).", "r²SCAN relaxation (6 atoms, 7×7×7 k-mesh, 2 steps): 9 s on 4 vCPUs (Intel Xeon).", "r²SCAN DFPT electron–phonon coupling with its ground state, Boltzmann resistivity and Eliashberg equations (6 atoms, 432 k-points, 16-point q-mesh, 8,192-point fine k- and q-mesh): 10 min on 16 vCPUs (Intel Xeon).", "Together these used 2.8 vCPU-hours."]}}